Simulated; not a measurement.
{"formula": "TaSi2", "space_group": "I4/mmm", "property": "plasma frequency and Fermi velocity", "method": {"name": "r²SCAN", "program": "The DFT code and BoltzTraP2 26.3.1", "known_error": "In our tests on 28 metals, its plasma frequencies missed the measured ones by 13% in the median and were mostly too high, most of all in the magnets Fe and FeSn, at 1.7 and 2.6 times the measured."}, "notes": ["BoltzTraP2 interpolated the bands from 387 irreducible k-points. The sums over the Fermi surface are at 300 K, without spin–orbit coupling. The plasma frequency is Drude's, unscreened. All electrons are taken to have one mean free path λ, which isn't calculated. Correlations that make electrons heavier are left out."], "caution": "The crystal's structure or ground state is in some doubt; see the notes after the results.", "values": {"plasma_frequency_eV": 5.88, "rms_fermi_velocity_1e5_m_per_s": 8.7, "resistivity_times_mean_free_path_1e-16_ohm_m2": 12.8, "lowest_plasma_frequency_eV": 5.1, "highest_plasma_frequency_eV": 6.24, "resistivity_times_mean_free_path_along_best_axis_1e-16_ohm_m2": 11.7, "resistivity_times_mean_free_path_along_worst_axis_1e-16_ohm_m2": 15.6}, "measured": ["Measured on TaSi2 (P6222): plasma energy 2.7 eV (optical).", "Measured on TaSi2 (P6222): plasma energy 2.6 eV (optical).", "Measured on TaSi2 (P6222): plasma energy 2.6 eV (Drude fit to optical constants)."], "structure": {"cell": {"a": 3.267, "c": 8.153}, "sites": [["Ta", "2a", 0, 0, 0], ["Si", "4e", 0, 0, 0.3317]], "relaxed_in": "r²SCAN", "starting_structure": "a calculated one from the Alexandria database"}, "ground_state": {"method": "r²SCAN", "program": "dft", "energy_above_hull_meV_per_atom": 82, "magnetic_order": "none"}, "notes_on_the_results": {"notes": ["The plasma frequency is 6.24 eV in the ab plane and 5.10 along c, with a root mean square of 5.88.", "The resistivity times λ is 11.7 × 10⁻¹⁶ Ω m² in the ab plane and 15.6 along c, with a harmonic mean of 12.8.", "The remaining notes are on the crystal's structure and ground state.", "The crystal lies 82 meV per atom above another structure of this formula, a measured one (COD 1532207) in space group P6_422."]}, "run_times": {"this_property": ["r²SCAN single point with band energies, 3 runs (3 atoms, 972 k-points): from 6 s (bands at 153 k-points) to 7 s (bands at 320 k-points) on 4 vCPUs (AMD EPYC), summing to 20 s.", "BoltzTraP2, band interpolation and Boltzmann transport, 2 runs (3 atoms, 3 bands): 7 s (153 irreducible k-points) and 7 s (387 irreducible k-points) on 4 vCPUs (AMD EPYC).", "Together these used 2.3 vCPU-minutes."]}}